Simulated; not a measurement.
{"formula": "Y5Ru2Rh", "space_group": "I4/mcm", "property": "relaxed structure and formation energy", "method": {"name": "r²SCAN", "program": "dft", "known_error": "On alloys and other crystals with few anions or none in our tests, it missed measured formation enthalpies by 0.05 eV per atom and volumes by 1.5% on average. Its competing phases and elements may have used any of our builds. Put on one zero, their energies agreed within 0.13 meV per atom in nine of ten, but about one magnetic run in fifty ended in another state."}, "notes": ["A learned potential took the relaxation's first steps, and DFT finished it. No distortion of lower symmetry was looked for, except any that an order of spins or orbitals brings, so the crystal may be unstable against one.", "The hull is built from a list of measured and predicted phases of these elements, in the same method. Most of those were relaxed by a learned potential and then loosely by DFT, which in a few left the potential's cell as it was.", "In our tests the cohesive energies of 22 transition metals missed by 0.4 eV per atom on average, and a compound carries its elements' errors in proportion.", "The states at the Fermi level are averaged over about 0.1 eV.", "A label such as Y1 counts that element's sites, in the structure's order.", "The formation energy is relative to hcp Y (ferromagnetic in r²SCAN, unlike the real metal; the moments lower that metal by about 40 meV per Y atom), hcp Ru and fcc Rh.", "Our list of phases has no other structure of this formula, so none was compared."], "structure": {"cell": {"a": 7.282, "c": 14.311}, "sites": [["Y", "4c", 0, 0, 0], ["Y", "16l", 0.1775, 0.6775, 0.1425], ["Ru", "8h", 0.3799, 0.8799, 0], ["Rh", "4a", 0, 0, 0.25]], "relaxed_in": "r²SCAN", "before_relaxation": {"source": "a calculated one from the Alexandria database", "space_group": "I4/mcm", "cell": {"a": 7.336, "c": 14.205}, "sites": [["Y", "4c", 0, 0, 0], ["Y", "16l", 0.1756, 0.6756, 0.1425], ["Ru", "8h", 0.3773, 0.8773, 0], ["Rh", "4a", 0, 0, 0.25]]}}, "values": {"formation_energy_eV_per_atom": -0.424, "energy_above_hull_meV_per_atom": 42, "cohesive_energy_eV_per_atom": 5.25, "band_gap_eV": 0.0, "states_at_fermi_level_per_eV_per_atom": 0.53, "unenhanced_sommerfeld_coefficient_mJ_per_K2_per_mol_of_atoms": 1.25, "density_g_per_cm3": 6.56, "volume_Å3_per_atom": 23.72, "magnetic_order": "none", "dimensions_of_bonding": 3, "is_polar": false, "nearest_neighbours_Å": {"Ru–Ru": 2.47, "Y–Ru": 2.9, "Y–Rh": 3.09}, "neighbours": {"Y1": "4 Ru at 2.90 Å, 8 Y at 3.37 Å and 2 Rh at 3.58 Å", "Y2": "3 Ru (1 at 2.92 and 2 at 3.01 Å), 2 Rh at 3.09 Å and 4 Y (2 at 3.37, 1 at 3.42 and 1 at 3.66 Å)", "Ru": "1 Ru at 2.47 Å and 8 Y (2 at 2.90, 2 at 2.92 and 4 at 3.01 Å)", "Rh": "10 Y (8 at 3.09 and 2 at 3.58 Å)"}, "lowest_mixture_of_other_formulas": [{"formula": "Y3Ru2", "space_group": "I4/mmm", "share_of_atoms": 0.5, "formation_energy_eV_per_atom": -0.331, "structure_is_by_analogy": true}, {"formula": "Y5Rh3", "space_group": "P4/ncc", "share_of_atoms": 0.333, "formation_energy_eV_per_atom": -0.737, "structure_is_by_analogy": true}, {"formula": "Y7Ru3", "space_group": "Pnma", "share_of_atoms": 0.167, "formation_energy_eV_per_atom": -0.326, "structure_is_by_analogy": true}], "energy_above_that_mixture_meV_per_atom": 42}, "notes_on_the_results": {"notes": ["No lower state came from starting with parallel or opposed spins."]}, "run_times": {"relaxation_and_ground_state": ["The learned potential PET-MAD, first guess at the structure, which DFT may not use (16 atoms): 18 s on 4 vCPUs (AMD EPYC).", "r²SCAN single point, 4 runs (16 atoms): from 18 s (5×5×5 k-mesh, light settings) to 33 s (245 k-points) on 4 vCPUs (AMD EPYC), summing to 99 s.", "r²SCAN single point, 8 runs (spin-polarised, light settings): from 11 s (16 atoms, 5×5×5 k-mesh) to 45 s (32 atoms, 64 k-points) on 16 vCPUs, summing to 2.9 min.", "r²SCAN relaxation (16 atoms, 5×5×5 k-mesh, 6 steps): 14 s on 16 vCPUs (AMD EPYC).", "r²SCAN single point with band energies (16 atoms, 147 k-points, bands at 70 k-points): 18 s on 16 vCPUs (AMD EPYC).", "Together these used 63 vCPU-minutes."]}}